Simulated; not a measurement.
{"formula": "SnCl2", "space_group": "Pnma", "property": "relaxed structure and ground state", "method": {"name": "PBE", "program": "dft", "in_general": "The crystal is relaxed with density functional theory in a plane-wave PAW code, using PBE, a GGA functional, with spin. DFT starts from a learned potential's guess (PET-MAD or PET-OMat) where that lies near the starting structure, and from the starting structure too where the guess goes far. A few collinear magnetic orders are tried wherever a moment survives, and the relaxation keeps the starting symmetry unless such an order lowers it. All this is at 0 K, for perfectly ordered crystals, without zero-point energy, spin–orbit coupling, a Hubbard U or long-range dispersion forces."}, "structure": {"cell": {"a": 8.131, "b": 4.297, "c": 10.617}, "sites": [["Sn", "4c", 0.2282, 0.25, 0.0423], ["Cl", "4c", 0.0063, 0.25, 0.8637], ["Cl", "4c", 0.1447, 0.25, 0.4104]], "relaxed_in": "PBE", "starting_structure": "a measured one from the Crystallography Open Database", "before_relaxation": {"space_group": "Pnma", "cell": {"a": 7.793, "b": 4.43, "c": 9.207}, "sites": [["Sn", "4c", 0.231, 0.25, 0.074], ["Cl", "4c", 0.022, 0.25, 0.845], ["Cl", "4c", 0.144, 0.25, 0.425]]}}, "values": {"volume_Å3_per_atom": 30.91, "density_g_per_cm3": 3.4, "formation_energy_eV_per_atom": -1.047, "band_gap_eV": 3.13, "least_direct_gap_eV": 3.17, "magnetic_order": "none"}, "measured": ["Measured at an unlisted temperature: a = 7.793 Å, b = 4.430 Å and c = 9.207 Å (Acta Crystallographica 14, 1002, 1961; COD 2310517). The relaxed volume is 16.7% larger. In the measured cell, the relaxed fractional coordinates put every atom within 0.30 Å of its measured place."], "notes_on_the_results": {"notes": ["Relaxed SnCl₂: space group Pnma, 12 atoms in the primitive cell, 30.91 Å³ per atom, 3.40 g/cm³", "Neighbours: Sn has 5 Cl (1 at 2.62, 2 at 2.76 and 2 at 3.04 Å) [1 more Cl at 3.42 Å]. Cl1 has 3 Sn (1 at 2.62 and 2 at 3.04 Å). Cl2 has 2 Sn at 2.76 Å (102° apart).", "The strongest bonds, judged by their lengths, form chains, and the shortest contact between those is Sn–Cl at 3.04 Å.", "Formation energy: −1.047 eV per atom, from grey Sn (space group Fd-3m) and Cl₂ molecules.", "Magnetism: no moments survive from a start with parallel spins.", "Band gap (PBE): 3.13 eV, indirect, from a point near k = (0, 0.29, 0) to the zone-boundary point k = (0.5, 0, 0.5). The least direct gap is 3.17 eV, at a point near k = (0.44, 0, 0.33). Here k is in the reciprocal axes of the conventional cell."]}, "run_times": {"this_calculation": ["PBE single point (12 atoms, 36 k-points, spin-polarised): 7 s on 4 vCPUs (AMD EPYC).", "PBE relaxation, 2 runs (12 atoms, 36 k-points): 7 s (2 steps) and 93 s (17 steps) on 4 vCPUs.", "PBE relaxation (12 atoms, 120 k-points, 2 steps): 16 s on 16 vCPUs (Intel Xeon).", "PBE single point with band energies, 2 runs (12 atoms, 36 k-points): 13 s (bands at 31 k-points) and 19 s (bands at 67 k-points) on 4 vCPUs (AMD EPYC).", "Together these used 14 vCPU-minutes."]}}